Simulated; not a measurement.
{"formula": "BiSbTe2S", "space_group": "R3m", "property": "Pockels effect", "method": {"name": "r²SCAN perturbation theory for χ⁽²⁾, the Raman tensors and the Born charges, and r²SCAN+rVV10 finite displacements for the vibrations at Γ, in a clamped cell at 0 K and at low optical frequency", "program": "The DFT code, with our own scripts for combining those by Veithen, Gonze and Ghosez's formula", "known_error": "The error of these figures isn't known, since our tests against measurement counted no such run."}, "notes": ["If spin–orbit coupling, which this response leaves out, makes the real gap narrower than r²SCAN's is without it, the electrons' response is probably larger, and if it closes or inverts the gap these values don't hold.", "Where a cation has a lone pair, as Pb, Bi and Sn can, r²SCAN can greatly overstate the polar distortion, as it did in PbTiO₃ and Sn₂P₂S₆.", "The remaining notes are on the crystal's structure and ground state.", "The ground state's two gaps alone don't show whether spin–orbit coupling has inverted the bands.", "Without spin–orbit coupling, the gap in r²SCAN+rVV10 of a compound of Pb, Bi or Po can be far wider than the real one, as it is in PbTe and Bi₂Te₃.", "With spin–orbit coupling a gap in r²SCAN+rVV10 is usually too narrow, unless the bands are inverted, so it needn't be nearer the real one than the gap without."], "caution": "Some of these results are doubtful; see the notes after them.", "values": {"largest_r_pm_per_V": null, "largest_n3r_pm_per_V": null, "largest_n3r_over_the_permittivity_along_the_field_pm_per_V": null}, "structure": {"cell": {"a": 4.206, "c": 30.29}, "sites": [["Bi", "3a", 0, 0, 0], ["Sb", "3a", 0, 0, 0.2211], ["Te", "3a", 0, 0, 0.3928], ["Te", "3a", 0, 0, 0.8311], ["S", "3a", 0, 0, 0.6092]], "relaxed_in": "r²SCAN+rVV10", "starting_structure": "a calculated one, made by putting other elements into a structure from the Materials Project or the Crystallography Open Database and relaxing it with the learned potential PET-OMat"}, "ground_state": {"method": "r²SCAN+rVV10", "program": "dft", "energy_above_hull_meV_per_atom": 5, "magnetic_order": "none"}, "notes_on_the_results": {"notes": ["This run failed a check, so its figures are only in these notes, as calculated, and aren't given as values. In r²SCAN+rVV10 the least direct gap is only 0.46 eV, under our limit of 0.7 eV, below which a response of third order depends strongly on the gap, and may not be converged.", "The electrons' response keeps r²SCAN's own gap, which is about 0.5 eV on its k-mesh, though a mesh can miss the band edges. The cell is clamped, as above its acoustic resonances, so the part that a piezoelectric strain adds is left out.", "r in pm/V, with its electrons' and its ions' parts in brackets, and x along a and z along c: r₂₂ = −6.27 (+0.02, −6.29), r₅₁ = −4.89 (+0.42, −5.32), r₃₃ = +3.78 (+1.88, +1.90), r₁₃ = +0.90 (+0.25, +0.65), and symmetry gives the rest.", "The largest coefficient for any polarisation of the light and direction of the field is 9.09 pm/V, for light polarised at θ = 60° from z and φ = −30° from x, and a field at θ = 80° from z and φ = 150° from x. The clamped permittivity along that field is 115.", "Of that coefficient, taken as positive, the electrons give −0.26 pm/V and the ions +9.35. The ions' largest parts come from the vibrations at 77 cm⁻¹ (+4.98 pm/V, with its kinetic energy 40% on Te, 25% on Bi, 21% on Sb and 15% on S), 38 cm⁻¹ (+2.91 pm/V, with 40% on Sb, 33% on Te and 28% on Bi) and 116 cm⁻¹ (+1.97 pm/V, with 68% on Te, 18% on Sb and 14% on Bi).", "The electrons' refractive index n at low frequency is 4.871 for light polarised across c and 3.732 along it. A field E changes the refractive index n by −n³rE/2.", "The product n³r reaches 905 pm/V, for light polarised at θ = 73° from z and φ = −30° from x, and a field at θ = 82° from z and φ = 150° from x. There n is 4.730 and r is 8.55 pm/V, of which the electrons give −0.20 pm/V and the ions +8.75. The ions' largest parts come from the vibrations at 77 cm⁻¹ (+4.59 pm/V, with its kinetic energy 40% on Te, 25% on Bi, 21% on Sb and 15% on S) and 38 cm⁻¹ (+2.96 pm/V, with 40% on Sb, 33% on Te and 28% on Bi).", "The ratio of n³r to the clamped permittivity along the field reaches 14.5 pm/V, for light polarised at θ = 67° from z and φ = −30° from x, and a field at θ = 17° from z and φ = 150° from x. There n is 4.637, the clamped permittivity is 26.0, and r is 3.79 pm/V, of which the electrons give +0.38 pm/V and the ions +3.42. The ions' largest parts come from the vibrations at 77 cm⁻¹ (+1.40 pm/V, with its kinetic energy 40% on Te, 25% on Bi, 21% on Sb and 15% on S) and 38 cm⁻¹ (+0.86 pm/V, with 40% on Sb, 33% on Te and 28% on Bi).", "The remaining notes are on the crystal's structure and ground state.", "The crystal's relaxation moved far from the starting structure."]}, "run_times": {"this_property": ["r²SCAN DFPT Raman tensors and χ⁽²⁾ with their ground state (5 atoms, 6×6×6 k-mesh, 10×10×10 k-mesh for the density and further k-points of its own for the field's response): 4.1 min on 16 vCPUs (AMD EPYC).", "r²SCAN+rVV10 finite-difference Γ-point phonons with their ground state (5 atoms, 338 k-points): 47 s on 16 vCPUs (AMD EPYC).", "r²SCAN DFPT permittivity and Born charges with their ground state (5 atoms, 338 k-points, further k-points of its own for the field's response): 49 s on 16 vCPUs (AMD EPYC).", "Together these used 92 vCPU-minutes."]}}